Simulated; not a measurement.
{"formula": "LaCu5Ga7", "space_group": "Imm2", "property": "optical response and colour of a metal", "method": {"name": "r²SCAN", "program": "dft", "known_error": "In our tests on 21 metals, its reflectance near 633 nm missed the measured one by 4 percentage points in the median, but by 19 to 28 in copper, TiN and AuAl₂, and in an earlier test by 38 in VN."}, "notes": ["The spectrum is that of independent particles, without local fields or spin–orbit coupling. The free electrons' damping isn't calculated, but taken as 0.1 eV. The transitions between bands are smeared by 0.1 eV, and their lifetimes, which would smooth peaks and dips, are left out.", "A reflectance is a flat surface's at normal incidence, and the colour is that of its mirror reflection in daylight. They and ε are means over polarisations. The film is free-standing and has that mean ε, and the sunlight is AM1.5G. The sphere is far smaller than the wavelength, and a value for a range is a mean over photon energy.", "r²SCAN puts the filled d bands of Cu too high, so any transitions from them begin too low, in a true metal by some tenths of an eV. r²SCAN misplaces the f levels of La, so the transitions from or to them are unreliable.", "The lowest plasmon is taken as the first energy at which ε₁ rises through zero with an ε₂ under 2, or under 5 if that zero is sharp. The strongest peak of energy loss can lie far higher. Over 8 eV ε₁ often grazes zero, so the plasmon can be many eV wide, and another zero could have counted. Its energy hasn't been tested against measurement."], "structure": {"cell": {"a": 5.177, "b": 8.83, "c": 8.691}, "sites": [["La", "2a", 0, 0, 0], ["Cu", "2b", 0, 0.5, 0.2697], ["Cu", "8e", 0.2478, 0.2502, 0.7482], ["Ga", "2a", 0, 0, 0.3526], ["Ga", "2a", 0, 0, 0.6508], ["Ga", "2b", 0, 0.5, 0.7323], ["Ga", "4d", 0, 0.2874, 0.4921], ["Ga", "4d", 0, 0.3501, 0.0098]], "relaxed_in": "r²SCAN", "starting_structure": "a calculated one from the Alexandria database"}, "values": {"unscreened_plasma_energy_of_free_electrons_eV": 4.99, "least_unscreened_plasma_energy_over_polarisations_eV": 4.82, "polarisation_of_plasmon_and_onset": "none, as they are those of the mean ε", "lowest_plasmon_eV": 14.37, "interband_onset_eV": null, "reflectance_percent": {"450 nm": 65, "550 nm": 70, "633 nm": 68, "650 nm": 68}, "permittivity_at_633_nm": {"ε1": -11, "ε2": 36}, "interband_ε2": {"0.5 eV": 100, "0.75 eV": 48, "1 eV": 40, "1.25 eV": 40, "1.5 eV": 41, "2 eV": 35, "3 eV": 15, "5 eV": 8.6}, "plasmonic_quality_−ε1/ε2_at_633_nm": 0.3, "colour_CIELAB": {"L*": 87, "a*": -2, "b*": 4, "C*": 4}, "sunlight_absorbed_by_an_opaque_piece_percent": 31, "daylight_through_a_10_nm_film_percent": 13, "width_of_hyperbolic_range_eV": 0.0, "absorption_of_a_small_sphere_in_water_um2_per_um3": {"400 to 700 nm": 11, "700 to 1350 nm": 3.4}, "mean_interband_ε2_from_800_to_2500_nm": 48}, "ground_state": {"method": "r²SCAN", "program": "dft", "energy_above_hull_meV_per_atom": 46, "magnetic_order": "none"}, "notes_on_the_results": {"notes": ["The free electrons' plasma energy is 4.99 eV (5.3 along a, 4.8 along b and 4.9 along c). With the transitions between bands, the lowest plasmon lies at 14.37 eV, where the mean ε₁ rises through zero and ε₂, with the free electrons' part, is 0.50.", "The mean ε₂ of the transitions between bands is already over 1 at 0.3 eV, the lowest energy that is looked at, so no onset is given. A clear window, in which it stays under 1 just above the plasmon, is looked for only where the plasmon lies under 5 eV.", "At 633 nm, depending on the polarisation, it reflects 71% along a, 66% along b and 67% along c, a contrast of 5 points.", "The absorption of a small sphere of it in water has no strong, clear peak between 0.5 and 5 eV, but rises to 58 μm² per μm³ by 5 eV. The sphere's plasmon needs ε₁ near −3.5 and a small ε₂.", "From 1.08 eV to 1.64 eV, ε₁ is negative for one polarisation and positive for another. But to count as hyperbolic it has to be larger in size than ε₂ in both, and no such range is 0.05 eV wide. Within that stretch it comes nearest at 1.19 eV, where ε is −7.7 + 52i along a, −8.9 + 34i along b and 9.7 + 36i along c."]}, "run_times": {"this_property": ["r²SCAN single point with independent-particle optics (13 atoms, 320 k-points, 80-point k-mesh for the optics, 173 bands, k·p interpolation between the k-points): 2.5 min on 4 vCPUs (AMD EPYC)."]}}